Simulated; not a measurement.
{"formula": "K2NpBr2Cl4", "space_group": "I4/mmm", "property": "Bader charges", "method": {"name": "r²SCAN+U (U = 1 eV on Np), with Bader's analysis of the density", "program": "our DFT code", "known_error": "In our tests on over 100 crystals, our DFT code's and VASP's mean charges of an element differed by 0.01 e in the median, and by about 0.3 e at most, in perchlorates, where our DFT code's match a calculation with all the electrons."}, "notes": ["A Bader charge is not an oxidation state: in a salt it's usually smaller, and in an alloy it also counts how the atoms share the space.", "Our own script averages the atoms' charges, and gives any maximum of the density on a bond between two like atoms of a non-metal or metalloid to those atoms.", "The values leave out spin–orbit coupling.", "The remaining notes are on the crystal's structure and ground state.", "The ground state's moments on neptunium are the spins alone, without the orbital moments that spin–orbit coupling brings. The real moments on neptunium, and their order, may be quite different, or they may vanish.", "With spin–orbit coupling a gap in r²SCAN+U is usually too narrow, so it needn't be nearer the real one than the gap without.", "r²SCAN+U can choose the wrong magnetic order, or give one to a crystal that really has none."], "caution": "The crystal's structure or ground state is in some doubt; see the notes after the results.", "structure": {"cell": {"a": 7.325, "c": 10.893}, "sites": [["K", "4d", 0, 0.5, 0.25], ["Np", "2a", 0, 0, 0], ["Br", "4e", 0, 0, 0.2551], ["Cl", "8h", 0.2501, 0.2501, 0]], "relaxed_in": "r²SCAN+U (U = 1 eV on Np)", "starting_structure": "a calculated one from the Alexandria database"}, "values": {"mean_charges_e": {"K": 0.91, "Np": 2.26, "Br": -0.66, "Cl": -0.69}, "mean_basin_volumes_Å3": {"K": 25.2, "Np": 18.3, "Br": 41.1, "Cl": 35.2}}, "ground_state": {"method": "r²SCAN+U", "program": "our DFT code", "energy_above_hull_meV_per_atom": 36, "magnetic_order": "antiferromagnetic", "kind_of_order_is_decided_in_this_method": false}, "notes_on_the_results": {"notes": ["The remaining notes are on the crystal's structure and ground state.", "The magnetic order is undecided, since the lowest states are too close to rank with confidence. The spins lie 7.3 Å or more apart and hardly couple, so they would be paramagnetic at all but the lowest temperatures.", "The gap depends on the order: in r²SCAN+U and on the same k-points, another state, with a net moment of 3.0 μB per formula unit, has a gap that is 0.18 eV narrower."]}, "run_times": {"this_property": ["Our DFT code, r²SCAN+U single point with Bader charges (18 atoms, 64 k-points, spin-polarised): 31 s on 16 vCPUs (Intel Xeon)."]}}